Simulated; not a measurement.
{"material": "amorphous Hf₀.₇Ga₀.₃O₁.₈₅ on Si₃Ge", "family": "amorphous insulators on silicon, germanium and other cubic channels", "design": {"channel": "Si3Ge", "host": "Hf", "guest": "Ga", "share": 0.3, "nitrogen": 0}, "what": "one cell of amorphous Hf₀.₇Ga₀.₃O₁.₈₅", "formula": "Ga12Hf28O74", "method": "Quenched from the melt with the learned potential PET-MAD, which also gave the vibrations, and relaxed with its cell in r²SCAN (our DFT code). The gap with vibrations is from one snapshot, so its difference from the gap at rest is noisy. A gap is at Γ. It passes over one filled level for every 20 anions, and up to as many empty ones that are spread over fewer than ten atoms. The optical permittivity is from r²SCAN in VASP.", "check_against_measurements": {"summary": "This method failed its check, against internal photoemission from one group on 12 channels and photoemission from seven groups on silicon. Between channels, a change in the insulator's conduction edge over the channel's valence edge was 0.68 eV off (root mean square), where 0.5 was allowed and predicting no change gives 0.70. A change of insulator was 0.69 eV off for electrons, against 0.64, and 0.87 for holes, against 0.92. Without silica, both were about twice as far off as predicting no change. Against internal photoemission, the conduction edges of insulators other than silica lay 0.5 eV too low on silicon, on average, and 0.5 eV too high on germanium. Barriers for holes were 0.7 eV too high on average, and Al₂O₃'s and HfO₂'s on silicon 0.9 to 2.3 eV too high. Nine of the alloy channels weren't compared, SiGe among them. The channel's gap, which the barrier for electrons subtracts, is unchecked, as are the density, the permittivity and the bonds.", "properties": {}}, "caveats": ["By our own rule, a cell is partly crystallised if its cations' strongest Bragg peak is over half a perfect crystal's. Glassy ones have 0.15 to 0.4 of it, and some lie between.", "The hybrid's gaps of these glasses can miss those of real films by about 2 eV either way. Silica's is 9.9 eV against a measured 8.9 (Afanas'ev and Stesmans, 2000)."], "quench_ps": 14.1, "partly_crystallised": false, "density_g_cm3": 7.229, "optical_permittivity_zz": 3.692, "gap_ev": {"r2scan": 4.207, "hse06": 5.282, "dielectric_dependent_pbe0": 6.229, "dielectric_dependent_pbe0_with_vibrations": 5.775}, "cations": {"Ga": {"anions_around": 4.25, "median_bond_angstrom": 1.868}, "Hf": {"anions_around": 6.107, "median_bond_angstrom": 2.1}}, "largest_force_left_ev_angstrom": 0.018, "structure_from_learned_potential": {"lattice_angstrom": [[11.748, 0.0, 0.0], [0.0, 11.748, 0.0], [0.0, 0.0, 11.748]], "sites_fractional": [["O", 0.6699, 0.7688, 0.9722], ["O", 0.6395, 0.8374, 0.7324], ["O", 0.4685, 0.7932, 0.4346], ["Hf", 0.7466, 0.8695, 0.1118], ["Ga", 0.0865, 0.2488, 0.9476], ["O", 0.2162, 0.4173, 0.2037], ["O", 0.5686, 0.9592, 0.0433], ["Hf", 0.2205, 0.152, 0.423], ["Hf", 0.2123, 0.0591, 0.157], ["O", 0.7351, 0.2352, 0.6378], ["Ga", 0.3123, 0.5654, 0.601], ["O", 0.56, 0.0257, 0.5884], ["O", 0.3858, 0.7591, 0.8893], ["Ga", 0.2397, 0.725, 0.2081], ["Hf", 0.8276, 0.3794, 0.7329], ["Ga", 0.5683, 0.6944, 0.0587], ["Hf", 0.3048, 0.842, 0.4699], ["O", 0.548, 0.0509, 0.356], ["Hf", 0.0379, 0.7539, 0.0489], ["O", 0.436, 0.7693, 0.1083], ["O", 0.2439, 0.9833, 0.9829], ["O", 0.1613, 0.2533, 0.5571], ["Hf", 0.5917, 0.5391, 0.5394], ["Hf", 0.079, 0.3218, 0.1912], ["O", 0.1323, 0.3207, 0.8177], ["O", 0.4031, 0.8526, 0.6213], ["O", 0.9695, 0.0282, 0.7562], ["Ga", 0.6942, 0.0844, 0.6453], ["O", 0.5404, 0.5579, 0.1276], ["Hf", 0.4827, 0.7241, 0.2838], ["O", 0.0137, 0.0937, 0.5409], ["O", 0.7467, 0.4541, 0.5941], ["O", 0.9941, 0.3801, 0.6461], ["O", 0.32, 0.8258, 0.2939], ["O", 0.3831, 0.0171, 0.1448], ["Hf", 0.7702, 0.2637, 0.158], ["Hf", 0.0645, 0.3911, 0.4888], ["O", 0.7561, 0.432, 0.1116], ["O", 0.0171, 0.838, 0.9015], ["O", 0.9261, 0.7477, 0.3956], ["O", 0.9027, 0.818, 0.1592], ["O", 0.0229, 0.1024, 0.9515], ["O", 0.0273, 0.5548, 0.426], ["Hf", 0.9467, 0.1483, 0.3788], ["O", 0.7103, 0.9962, 0.2176], ["O", 0.182, 0.1032, 0.7578], ["O", 0.4786, 0.3954, 0.2735], ["O", 0.0433, 0.6327, 0.6714], ["O", 0.1032, 0.0502, 0.3144], ["O", 0.8947, 0.9806, 0.3542], ["Hf", 0.6505, 0.4914, 0.2481], ["Hf", 0.8564, 0.1025, 0.8904], ["O", 0.4106, 0.4871, 0.5107], ["O", 0.4593, 0.9553, 0.8519], ["Hf", 0.1209, 0.9875, 0.8588], ["O", 0.7678, 0.1497, 0.4046], ["O", 0.1655, 0.2069, 0.0809], ["O", 0.2831, 0.1658, 0.2704], ["O", 0.2387, 0.693, 0.5354], ["Ga", 0.463, 0.0819, 0.4822], ["Hf", 0.3671, 0.4716, 0.1665], ["O", 0.6791, 0.8523, 0.42], ["Ga", 0.3611, 0.8574, 0.7655], ["O", 0.5022, 0.6488, 0.6288], ["O", 0.6345, 0.761, 0.1989], ["O", 0.0019, 0.3564, 0.0285], ["O", 0.5817, 0.3662, 0.4889], ["O", 0.3845, 0.2209, 0.4687], ["O", 0.7528, 0.4207, 0.8744], ["O", 0.7066, 0.0633, 0.8003], ["O", 0.344, 0.6135, 0.2545], ["O", 0.3142, 0.0143, 0.4782], ["Hf", 0.7415, 0.3067, 0.4812], ["Hf", 0.8778, 0.4666, 0.9841], ["Hf", 0.0614, 0.1957, 0.688], ["Hf", 0.5494, 0.0647, 0.1882], ["O", 0.1102, 0.6327, 0.8822], ["O", 0.5689, 0.5917, 0.369], ["Ga", 0.9371, 0.9702, 0.6124], ["Hf", 0.5765, 0.8057, 0.5816], ["O", 0.1069, 0.9085, 0.1456], ["Ga", 0.7307, 0.996, 0.3889], ["O", 0.9706, 0.4402, 0.2395], ["Ga", 0.4413, 0.358, 0.4237], ["O", 0.9107, 0.2349, 0.7863], ["O", 0.7221, 0.3544, 0.3109], ["O", 0.1791, 0.4751, 0.5868], ["Ga", 0.0661, 0.7547, 0.77], ["Hf", 0.6361, 0.923, 0.872], ["O", 0.9394, 0.6102, 0.0722], ["Hf", 0.1045, 0.4851, 0.7495], ["O", 0.7898, 0.9554, 0.9688], ["O", 0.7894, 0.9858, 0.5689], ["O", 0.0, 0.829, 0.629], ["O", 0.946, 0.4839, 0.8268], ["O", 0.2788, 0.558, 0.7576], ["O", 0.7809, 0.6024, 0.3018], ["O", 0.1287, 0.8438, 0.4278], ["Hf", 0.0218, 0.8848, 0.2962], ["O", 0.3432, 0.5039, 0.0032], ["O", 0.6095, 0.211, 0.1524], ["O", 0.6993, 0.6769, 0.5404], ["Hf", 0.9504, 0.598, 0.2674], ["Hf", 0.3993, 0.9078, 0.0094], ["Ga", 0.7688, 0.7251, 0.4093], ["O", 0.2102, 0.7201, 0.0548], ["O", 0.0956, 0.2703, 0.3582], ["O", 0.9122, 0.3066, 0.4594], ["Hf", 0.2809, 0.628, 0.915], ["O", 0.2008, 0.8518, 0.7708], ["O", 0.8041, 0.2107, 0.0039], ["O", 0.0849, 0.7069, 0.2363], ["O", 0.926, 0.2089, 0.2183], ["Hf", 0.0605, 0.7045, 0.5152]]}, "structure_after_r2scan": {"lattice_angstrom": [[11.507, -0.09, -0.019], [-0.09, 11.781, -0.053], [-0.019, -0.053, 11.892]], "sites_fractional": [["O", 0.6719, 0.7702, 0.9737], ["O", 0.6221, 0.8307, 0.7371], ["O", 0.4805, 0.7897, 0.4453], ["Hf", 0.75, 0.8725, 0.1066], ["Ga", 0.0875, 0.2516, 0.9492], ["O", 0.2198, 0.4159, 0.2112], ["O", 0.5617, 0.9566, 0.04], ["Hf", 0.2266, 0.1527, 0.4166], ["Hf", 0.2095, 0.0609, 0.1516], ["O", 0.7292, 0.2384, 0.6348], ["Ga", 0.3238, 0.5632, 0.6065], ["O", 0.5625, 0.0304, 0.5762], ["O", 0.3983, 0.7514, 0.8889], ["Ga", 0.2509, 0.7311, 0.2043], ["Hf", 0.8238, 0.382, 0.7346], ["Ga", 0.5703, 0.6949, 0.0615], ["Hf", 0.3119, 0.8393, 0.4765], ["O", 0.5498, 0.046, 0.3449], ["Hf", 0.04, 0.755, 0.0481], ["O", 0.4388, 0.769, 0.1132], ["O", 0.2376, 0.991, 0.9825], ["O", 0.155, 0.2429, 0.5536], ["Hf", 0.5853, 0.5463, 0.5402], ["Hf", 0.0784, 0.3221, 0.1928], ["O", 0.1315, 0.3154, 0.8171], ["O", 0.4141, 0.8554, 0.6226], ["O", 0.9606, 0.0235, 0.7608], ["Ga", 0.6953, 0.0889, 0.6475], ["O", 0.5477, 0.5557, 0.123], ["Hf", 0.4912, 0.7273, 0.2901], ["O", 0.9864, 0.0892, 0.5496], ["O", 0.7476, 0.458, 0.5952], ["O", 0.9946, 0.3776, 0.6449], ["O", 0.3296, 0.8223, 0.3042], ["O", 0.3754, 0.0047, 0.1456], ["Hf", 0.7674, 0.2592, 0.1566], ["Hf", 0.0698, 0.3907, 0.4899], ["O", 0.7583, 0.4264, 0.1132], ["O", 0.0138, 0.84, 0.9033], ["O", 0.9292, 0.7472, 0.3961], ["O", 0.9054, 0.822, 0.1564], ["O", 0.0239, 0.1051, 0.9469], ["O", 0.0353, 0.5552, 0.428], ["Hf", 0.9467, 0.1484, 0.384], ["O", 0.7126, 0.0097, 0.2016], ["O", 0.1779, 0.0958, 0.7477], ["O", 0.4858, 0.3955, 0.2659], ["O", 0.0465, 0.6289, 0.6761], ["O", 0.103, 0.051, 0.3257], ["O", 0.8913, 0.9822, 0.3488], ["Hf", 0.6521, 0.4865, 0.2463], ["Hf", 0.8523, 0.104, 0.8892], ["O", 0.3985, 0.4954, 0.4827], ["O", 0.451, 0.9542, 0.856], ["Hf", 0.119, 0.9864, 0.8549], ["O", 0.7647, 0.1454, 0.4178], ["O", 0.1657, 0.2112, 0.0813], ["O", 0.2895, 0.1642, 0.2649], ["O", 0.2424, 0.6933, 0.5451], ["Ga", 0.4657, 0.0853, 0.4696], ["Hf", 0.3697, 0.4734, 0.165], ["O", 0.6873, 0.8588, 0.4067], ["Ga", 0.3705, 0.8471, 0.7646], ["O", 0.4785, 0.6077, 0.6474], ["O", 0.6417, 0.7649, 0.1986], ["O", 0.0034, 0.3592, 0.03], ["O", 0.5809, 0.3772, 0.4851], ["O", 0.3916, 0.2242, 0.4604], ["O", 0.7488, 0.4233, 0.8747], ["O", 0.696, 0.0649, 0.8012], ["O", 0.3497, 0.6155, 0.25], ["O", 0.3179, 0.0137, 0.473], ["Hf", 0.7406, 0.3118, 0.4807], ["Hf", 0.8771, 0.4671, 0.9853], ["Hf", 0.0555, 0.1916, 0.686], ["Hf", 0.5415, 0.0643, 0.1772], ["O", 0.1046, 0.6399, 0.8964], ["O", 0.5748, 0.5953, 0.3646], ["Ga", 0.9254, 0.9594, 0.6216], ["Hf", 0.5992, 0.8458, 0.5746], ["O", 0.1087, 0.9133, 0.1535], ["Ga", 0.7239, 0.0024, 0.3622], ["O", 0.9724, 0.4413, 0.2399], ["Ga", 0.4408, 0.365, 0.4136], ["O", 0.9024, 0.2337, 0.7825], ["O", 0.7218, 0.3477, 0.31], ["O", 0.1878, 0.4676, 0.5919], ["Ga", 0.0648, 0.75, 0.7763], ["Hf", 0.63, 0.921, 0.8727], ["O", 0.9396, 0.6107, 0.0748], ["Hf", 0.1066, 0.4786, 0.7494], ["O", 0.7883, 0.958, 0.9651], ["O", 0.7687, 0.9584, 0.5952], ["O", 0.0003, 0.825, 0.6356], ["O", 0.9484, 0.4795, 0.8294], ["O", 0.2721, 0.5563, 0.766], ["O", 0.7856, 0.5994, 0.3038], ["O", 0.1322, 0.8422, 0.433], ["Hf", 0.0241, 0.8855, 0.3016], ["O", 0.3318, 0.5071, 0.0076], ["O", 0.6, 0.2116, 0.1442], ["O", 0.6906, 0.6922, 0.5403], ["Hf", 0.9579, 0.598, 0.2703], ["Hf", 0.3868, 0.8979, 0.008], ["Ga", 0.7668, 0.724, 0.4059], ["O", 0.2227, 0.7461, 0.0513], ["O", 0.1011, 0.2723, 0.3578], ["O", 0.9132, 0.3091, 0.4573], ["Hf", 0.2795, 0.63, 0.9168], ["O", 0.2063, 0.8447, 0.78], ["O", 0.8058, 0.213, 0.0036], ["O", 0.0919, 0.709, 0.2307], ["O", 0.9239, 0.2071, 0.2235], ["Hf", 0.0645, 0.7035, 0.5213]]}, "run_times": ["r²SCAN and HSE06 on the channel's crystal in our DFT code (8 atoms): 120 s on 16 vCPUs (Intel Xeon).", "melt, quench and vibrations of the glass with PET-MAD, 6 runs (114 atoms): 1,248 to 3,515 s each on 4 vCPUs (AMD EPYC, Intel Xeon).", "r²SCAN relaxation of the glass in our DFT code, 6 runs (114 atoms): 141 to 385 s each on 16 vCPUs (AMD EPYC).", "levels of the glass in our DFT code, once with HSE06 and twice with dielectric-dependent PBE0, 6 runs (114 atoms): 635 to 1,113 s each on 16 vCPUs (AMD EPYC, Intel Xeon).", "melt and quench of the insulator on the channel with PET-MAD, 10 runs (218 atoms): 560 to 1,276 s each on 16 vCPUs (AMD EPYC, Intel Xeon).", "r²SCAN relaxation of the stack in our DFT code, 10 runs (218 atoms): 152 to 430 s each on 16 vCPUs (AMD EPYC, Intel Xeon)."]}